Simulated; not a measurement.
{"formula": "Mg5Au6", "space_group": "Immm", "property": "Mössbauer parameters", "of": {"nucleus": "197Au"}, "method": {"name": "r²SCAN", "program": "dft", "known_error": "Those of linear gold(I) were 11 to 38% too small, and those of square-planar gold(III) up to 1.9 mm/s off, most of all where the measured one is near zero."}, "notes": ["Spin–orbit coupling is left out, which can move the gradients at and beside Au. In our tests it moved some heavy elements' by next to nothing, and Bi's in Bi₂Se₃ by over half.", "Where the asymmetry is near 1, the signs and Vzz's axis say little.", "The line was fitted to shifts from −1.47 to +2.45 mm/s, so one outside that range may be further off."], "caution": "Some of these results are doubtful; see the notes after them.", "values": {"sites": {"Au1": {"isomer_shift_mm_per_s": null, "quadrupole_splitting_mm_per_s": -0.97, "Vzz_1e21_V_per_m2": -8.32, "asymmetry": 0.81, "Vzz_axis": "along c"}, "Au2": {"isomer_shift_mm_per_s": null, "quadrupole_splitting_mm_per_s": 1.0, "Vzz_1e21_V_per_m2": 8.68, "asymmetry": 0.71, "Vzz_axis": "at 58° to its shortest bond (to Mg)"}}}, "structure": {"cell": {"a": 4.578, "b": 6.404, "c": 13.578}, "sites": [["Mg", "2a", 0, 0, 0], ["Mg", "4i", 0, 0, 0.3192], ["Mg", "4j", 0.5, 0, 0.1634], ["Au", "4h", 0, 0.2293, 0.5], ["Au", "8l", 0, 0.2717, 0.1524]], "relaxed_in": "r²SCAN", "starting_structure": "a calculated one from the Alexandria database"}, "ground_state": {"method": "r²SCAN", "program": "dft", "energy_above_hull_meV_per_atom": 58, "magnetic_order": "none"}, "notes_on_the_results": {"notes": ["The parameters are for atoms at rest. Velocities are for the γ ray of 77.3 keV. The splitting has the sign of eQVzz, for the ground level's tabulated quadrupole moment Q of +547 mb (Stone, IAEA, INDC(NDS)-0833, 2021). A site's number counts its element's sites in the structure's order.", "At Au1 the isomer shift comes out as +3.80 mm/s.", "At Au2 the isomer shift comes out as +4.47 mm/s.", "At Au2, a coarser mesh of k-points changes the quadrupole splitting by 0.05 mm/s.", "By Löwdin's projections in the DFT code, Au1's d orbitals hold 9.82 electrons, and dxy + dx²−y² − (dxz + dyz)/2 − dz² is +0.01, with z along the axis of Vzz; Au2's d orbitals hold 9.83 electrons, and dxy + dx²−y² − (dxz + dyz)/2 − dz² is −0.02, with z along the axis of Vzz. These counts move charge from anions to cations, so they compare only between sites with like neighbours, and to about 0.03 electron. A positive imbalance makes Vzz more positive, but uneven p orbitals, which aren't counted, often outweigh it.", "The isomer shift is against a source in Pt, from the density at the nucleus by a straight line that is fitted to the measured shifts of 12 sites. It misses those by nearly a fifth of their range, so the shift isn't given as a value.", "The remaining notes are on the crystal's structure and ground state.", "The crystal's relaxation began in space group C2/m with 11 atoms in the primitive cell, and ended within 0.03 Å of the higher symmetry of space group Immm."]}, "run_times": {"this_property": ["r²SCAN single point with electric field gradients (11 atoms, 960 k-points): 50 s on 4 vCPUs (Intel Xeon).", "r²SCAN single point with electric field gradients on a coarser k-mesh as a check (11 atoms, 480 k-points): 82 s on 4 vCPUs (Intel Xeon).", "r²SCAN single point (11 atoms, 480 k-points): 67 s on 4 vCPUs (Intel Xeon).", "Together these used 13 vCPU-minutes."]}}